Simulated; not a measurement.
{"formula": "Sc4HfPt5", "space_group": "P4/mmm", "property": "optical response and colour of a metal", "method": {"name": "r²SCAN", "program": "dft", "known_error": "In our tests on 21 metals, its reflectance near 633 nm missed the measured one by 4 percentage points in the median, but by 19 to 28 in copper, TiN and AuAl₂, and in an earlier test by 38 in VN."}, "notes": ["The spectrum is that of independent particles, without local fields or spin–orbit coupling. The free electrons' damping isn't calculated, but taken as 0.1 eV. The transitions between bands are smeared by 0.1 eV, and their lifetimes, which would smooth peaks and dips, are left out.", "A reflectance is a flat surface's at normal incidence, and the colour is that of its mirror reflection in daylight. They and ε are means over polarisations. The film is free-standing and has that mean ε, and the sunlight is AM1.5G. The sphere is far smaller than the wavelength, and a value for a range is a mean over photon energy. The dip is the lowest clear local minimum from 390 to 750 nm, and its place is only rough.", "The lowest plasmon is taken as the first energy at which ε₁ rises through zero with an ε₂ under 2, or under 5 if that zero is sharp. The strongest peak of energy loss can lie far higher."], "values": {"unscreened_plasma_energy_of_free_electrons_eV": 6.48, "least_unscreened_plasma_energy_over_polarisations_eV": 5.74, "polarisation_of_plasmon_and_onset": "across c", "lowest_plasmon_eV": 2.62, "interband_onset_eV": null, "width_of_clear_window_above_plasmon_eV": 0.0, "reflectance_percent": {"450 nm": 13, "550 nm": 53, "633 nm": 63, "650 nm": 64}, "permittivity_at_633_nm": {"ε1": -6.7, "ε2": 7.1}, "dip_in_reflectance": {"wavelength_nm": 450, "reflectance_percent": 13}, "interband_ε2": {"0.5 eV": 23, "0.75 eV": 9.2, "1 eV": 8.9, "1.25 eV": 7.8, "1.5 eV": 7.9, "2 eV": 6.3, "3 eV": 2.7, "5 eV": 20}, "plasmonic_quality_−ε1/ε2_at_633_nm": 0.95, "colour_CIELAB": {"L*": 77, "a*": -5, "b*": 47, "C*": 47}, "sunlight_absorbed_by_an_opaque_piece_percent": 35, "daylight_through_a_10_nm_film_percent": 57, "width_of_hyperbolic_range_eV": 0.0, "absorption_of_a_small_sphere_in_water_um2_per_um3": {"400 to 700 nm": 32, "700 to 1350 nm": 5.5}, "mean_interband_ε2_from_800_to_2500_nm": 9.6}, "structure": {"cell": {"a": 3.292, "c": 16.521}, "sites": [["Sc", "2g", 0, 0, 0.2028], ["Sc", "2g", 0, 0, 0.4007], ["Hf", "1a", 0, 0, 0], ["Pt", "1d", 0.5, 0.5, 0.5], ["Pt", "2h", 0.5, 0.5, 0.0963], ["Pt", "2h", 0.5, 0.5, 0.3008]], "relaxed_in": "r²SCAN", "starting_structure": "a calculated one from the Alexandria database"}, "ground_state": {"method": "r²SCAN", "program": "dft", "energy_above_hull_meV_per_atom": 55, "magnetic_order": "none"}, "notes_on_the_results": {"notes": ["The free electrons' plasma energy is 6.48 eV (6.8 across c and 5.7 along c). The plasmon is given for light polarised across c, where the crystal conducts best. With the transitions between bands, the lowest plasmon lies at 2.62 eV, where that polarisation's ε₁ rises through zero and ε₂, with the free electrons' part, is 2.7. With such a loss a zero counts only if its width is under a fifth of its energy, and this one's width is 0.38 eV.", "Up to 8 eV, the mean ε₂ of the transitions between bands has a local peak of 22 at 4.8 eV. For light polarised across c, the ε₂ of the transitions between bands is already over 1 at 0.3 eV, the lowest energy that is looked at, so no onset is given. It is over 1 at the plasmon, so no clear window, in which it would stay under 1, opens there.", "Between 0.5 and 5 eV, a small sphere of it in water absorbs with its most prominent peak at 2.46 eV, where its cross-section for each volume is 62 μm² per μm³ and ε is −2.1 + 3.7i. The sphere's plasmon needs ε₁ near −3.5 and a small ε₂."]}, "run_times": {"this_property": ["r²SCAN single point with independent-particle optics (10 atoms, 507 k-points, 188 bands, k·p interpolation between the k-points): 2.3 min on 4 vCPUs (AMD EPYC)."]}}